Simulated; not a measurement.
{"title": "Al(CH₃)₃(g) → Al(CH₃)₂* + CH₃*, at an atom of a step's edge and the lower terrace's nearest (bare C and bare Si) on otherwise H-covered 4H-SiC(0001) with bilayer steps", "sort": "dissociative adsorption", "process": "epitaxy on 4H-SiC from the vapour, or its doping, pretreatment or contamination", "equation": "Al(CH₃)₃(g) → Al(CH₃)₂* + CH₃*", "surface": "H-covered 4H-SiC(0001) with bilayer steps: the face that ends in Si, with a strip of the top bilayer, four zigzag chains wide, that runs along ⟨11-20⟩ and repeats every eight. The slab is two atomic layers thinner between the strips. The site is at the edge that ends in atoms with one dangling bond each. At the other edge, a top atom of Si is bonded to the lower terrace, and one of C bears two H. The terraces are far narrower than an off-axis wafer's, and only one of the polytype's two sorts of bilayer is on top. Each dangling bond bears H, except at the reacting site. The site is an atom of a step's edge and the lower terrace's nearest (C and Si), which are bare. What it costs to uncover a site isn't counted. In the equation, * marks a group on the surface.", "molecules": ["trimethylaluminium"], "series": [{"series": "dissociative adsorption, as the reaction changes (crystal: 4H-SiC; face: (0001) with bilayer steps; cover of the other sites: H; at an atom of a step's edge and the lower terrace's nearest (bare C and bare Si))", "what_changes": "the reaction", "here": "Al(CH₃)₃(g) → Al(CH₃)₂* + CH₃*"}, {"series": "dissociative adsorption, as the site changes (reaction: Al(CH₃)₃(g) → Al(CH₃)₂* + CH₃*; crystal: 4H-SiC; face: (0001) with bilayer steps; cover of the other sites: H)", "what_changes": "the site", "here": "at an atom of a step's edge and the lower terrace's nearest (bare C and bare Si)"}, {"series": "dissociative adsorption, as the face changes (reaction: Al(CH₃)₃(g) → Al(CH₃)₂* + CH₃*; crystal: 4H-SiC; cover of the other sites: H; site: an atom of a step's edge and the lower terrace's nearest)", "what_changes": "the face", "here": "(0001) with bilayer steps, at an atom of a step's edge and the lower terrace's nearest (bare C and bare Si)"}], "method": {"slab": "The slab has 6 atomic layers, and was built at the bulk's r²SCAN+rVV10 lattice constants. Its lowest two layers are held, as is the underside's ending of H. The top's reconstruction and cover were chosen, and weren't tested against others. For this record DFT relaxed all but the 96 held atoms of the slab's 222 (Si₈₀C₈₀H₆₂), in a periodic cell of 12.30 by 21.30 Å at 90° (2.62 nm²) that is 25 Å high.", "dft": "Plane-wave PAW DFT in our DFT code, with a cutoff of 510 eV (around which the plane waves fade out), the single k-point (0.25, 0.25), Gaussian smearing of 0.02 eV and a dipole correction. Each gas is one molecule in a box, at the same cutoff. Structures were converged on r²SCAN+rVV10's own forces, to 0.03 eV/Å unless a doubt says otherwise, by our optimiser, in which a learned potential only chooses the next point. Each energy is then a single point with a search for lower electronic states, magnetic ones included. The values in HSE06-D3(BJ), rev-vdW-DF2 and RPBE are such single points on r²SCAN+rVV10's structures, and not those methods' own minima or saddles. RPBE has no dispersion term, so can put a state that dispersion binds, as it does a large adsorbed molecule, far too high.", "search": "Paths were searched with the potential PET-MAD (PET-MAD-S 1.6, learned from r²SCAN without spin), with D3(BJ) added. From 2 choices of reacting atoms it relaxed 98 poses with the bonds half made, tried to climb from 9 of them to saddles, and drove the bonds from 10 other starts, and found 5 paths, repeats included. The choices were of these sorts: Al(CH₃)₂ goes to the C atom and CH₃ to the Si atom; Al(CH₃)₂ goes to the Si atom and CH₃ to the C atom. DFT puts this surface lowest with opposed spins on its two bare atoms, but the potential knows no spin and searched on the closed shell's structure, so a radical's route could have been missed. 2 of the lowest paths were then tried in DFT. The record gives one that runs downhill from the gas if there is one, and otherwise the lowest, preferring those without side reactions. A lower path, or another reaction altogether, may exist. Any barrier between the gas and the path's start wasn't searched for in DFT."}, "known_errors": ["This sort of step missed our check against measurements. Against 3 measured activation energies of hydrides' and HCl's sticking on Si(001) and Ge(001), with zero-point terms added and the lowest of our mechanisms for each, r²SCAN+rVV10 was off by 0.33 eV on average (98% of their mean size), and too low in each. On the same structures the error was 0.26 eV (77%) in HSE06-D3(BJ), 0.21 eV (62%) in rev-vdW-DF2, 0.19 eV (57%) in RPBE. An apparent activation energy of sticking is only a rough measure of the saddle's energy from the gas.", "In 94 random steps of this kind, a second search with two to four times the tries found a path more than 0.1 eV lower, or one with no barrier, in 6, where barriers averaged 1.0 eV. Six slower ones hadn't ended, and neither search can find a mechanism that wasn't among its routes.", "On our structures, mostly of non-metals, VASP's single points repeated 133 of r²SCAN+rVV10's barriers to 0.008 eV on average (1% of their mean size), and 159 reaction energies to 0.012 eV (1%). A finer k-mesh moved such values by under 0.01 eV on average (under 1%), and by 0.17 eV at most.", "Energies are electronic ones, extrapolated to no smearing, with no zero-point, thermal or entropy terms and no spin–orbit coupling. They hold for this slab and coverage, and the slab's size wasn't varied for this case."], "doubts": ["Some of these results are doubtful; see the notes after them."], "reacting_bonds": {"site_and_mechanism": "Al(CH₃)₂ goes to the C atom and CH₃ to the Si atom", "bonds_to_form": ["Al223–C30", "C224–Si50"], "bonds_to_break": ["Al223–C224"]}, "outcome": "No saddle was found, and the barrier is unknown. It's probably small, as the path reached the product from a minimum with no clear hump.", "values": [{"quantity": "barrier", "definition": "No saddle was found, in r²SCAN+rVV10. The other methods didn't test that.", "eV": null}, {"quantity": "adsorption energy", "definition": "The energy of the path's start less that of the reactants apart. It's negative where the gas binds, before it reacts. Only places near the reacting sites were searched.", "eV": {"r²SCAN+rVV10": -0.45, "HSE06-D3(BJ)": -0.57, "rev-vdW-DF2": -0.45, "RPBE": 0.21}, "agreement": "The slab's 3 methods with dispersion agree on the sign, and span 0.12 eV, or 27% of r²SCAN+rVV10's value. RPBE, without dispersion, has the opposite sign to r²SCAN+rVV10."}, {"quantity": "reaction energy", "definition": "The energy of the path's end less that of the reactants apart. It's negative where the step releases energy. The product is the minimum in which this path ends, and may not be the lowest.", "eV": {"r²SCAN+rVV10": -3.72, "HSE06-D3(BJ)": -4.16, "rev-vdW-DF2": -3.59, "RPBE": -2.23}, "agreement": "The slab's 3 methods with dispersion agree on the sign, and span 0.57 eV, or 15% of r²SCAN+rVV10's value. RPBE, without dispersion, has the same sign as r²SCAN+rVV10."}], "states": {"about": "All of these are r²SCAN+rVV10's, unless a key names another method. An atom's number is its place in the cell, and a bonded neighbour is any atom within about 1.3 times the sum of the covalent radii, which at a saddle can be a mere contact. Energies count from the surface before the step, with any arriving gas far away. Stiff vibrations are the harmonic ones above 1300 cm⁻¹, of the atoms around the reacting bonds alone. Bader's charges are left out where their basins were doubtful, and on a slab with covalent bonds between like atoms, where their signs can mislead. Löwdin's are on another scale, and are too positive by the electrons that their orbitals miss, as their mean shows. Atoms' moments are Hirshfeld's. A slab's gap and edges are those of the whole thin slab at its k-points, surface states and underside included, so they aren't the material's own. Those points omit Γ, so they can overstate even the slab's gap, and serve only to compare states. Where a molecule has no bound empty level, its LUMO is a state of its box. The dipole is the whole cell's, and is positive where its positive end is on top.", "in_order": [{"state": "the surface before the step", "is": "a minimum", "bonded_neighbours_Å": {"C30": "Si46 1.84, Si14 1.84, Si15 1.85", "Si50": "C82 1.88, C86 1.88, C85 1.88"}, "loewdin_charges_e": {"C30": -0.8, "Si50": 0.83, "mean of all atoms": 0.04}, "moments_muB": {"cell": 0.0, "C30": 0.57, "Si50": -0.55}, "gap_eV": {"r²SCAN+rVV10": 1.09, "HSE06-D3(BJ)": 1.58}, "band_edges_from_the_vacuum_eV": {"r²SCAN+rVV10": {"highest_filled": -5.36, "lowest_empty": -4.27}, "HSE06-D3(BJ)": {"highest_filled": -5.56, "lowest_empty": -3.98}}, "dipole_e_Å": -2.43}, {"state": "the arriving gas", "is": "a molecule of AlC₃H₉", "lengths_Å": {"Al223–C224": 1.95}, "stiff_vibrations_per_cm": [1443, 1447, 3010, 3071, 3097], "bonded_neighbours_Å": {"Al223": "C232 1.95, C228 1.95, C224 1.95", "C224": "H226 1.09, H227 1.09, H225 1.10, Al223 1.95"}, "loewdin_charges_e": {"Al223": 1.21, "C224": -0.89, "mean of all atoms": 0.03}, "homo_lumo_gap_eV": {"r²SCAN+rVV10": 5.76, "HSE06-D3(BJ)": 6.41}}, {"state": "the path's start", "is": "a minimum", "energy_eV": -0.45, "lengths_Å": {"Al223–C30": 3.63, "C224–Si50": 4.23, "Al223–C224": 1.96}, "stiff_vibrations_per_cm": [1432, 1443, 2982, 3050, 3081], "bonded_neighbours_Å": {"C30": "Si46 1.85, Si14 1.85, Si15 1.85", "Si50": "C82 1.88, C86 1.88, C85 1.88", "Al223": "C228 1.95, C232 1.96, C224 1.96", "C224": "H226 1.09, H225 1.09, H227 1.10, Al223 1.96"}, "loewdin_charges_e": {"C30": -0.8, "Si50": 0.84, "Al223": 1.15, "C224": -0.87, "mean of all atoms": 0.04}, "moments_muB": {"cell": 0.0, "C30": 0.55, "Si50": -0.52}, "gap_eV": {"r²SCAN+rVV10": 0.88, "HSE06-D3(BJ)": 1.37}, "dipole_e_Å": -2.46}, {"state": "the path's end", "is": "a minimum", "energy_eV": -3.72, "lengths_Å": {"Al223–C30": 2.02, "C224–Si50": 1.89, "Al223–C224": 2.66}, "stiff_vibrations_per_cm": [1456, 1500, 2951, 3088, 3151], "bonded_neighbours_Å": {"C30": "Si15 1.87, Si14 1.88, Si46 1.89, Al223 2.02", "Si50": "C86 1.88, C85 1.88, C82 1.89, C224 1.89", "Al223": "C228 1.96, C232 1.96, C30 2.02, Si15 2.93, Si14 2.98", "C224": "H226 1.09, H227 1.09, H225 1.10, Si50 1.89"}, "loewdin_charges_e": {"C30": -1.05, "Si50": 1.12, "Al223": 1.03, "C224": -0.73, "mean of all atoms": 0.04}, "gap_eV": {"r²SCAN+rVV10": 3.36, "HSE06-D3(BJ)": 3.99}, "dipole_e_Å": -2.38, "other_bonds_since_the_reactants": "Si14–Al223 and Si15–Al223 formed"}]}, "structures": {"about": "Positions in Å of the reacting groups and the atoms that hold them, with the vacuum along +z. The slab is periodic in its plane, so two bonded atoms may be printed a cell apart. The minima and saddles are r²SCAN+rVV10's.", "the path's start": "Si14 3.06 8.79 12.75; Si15 6.16 8.79 12.75; C30 4.61 9.53 12.07; Si46 4.61 9.76 10.24; Si50 3.08 12.41 10.19; C82 3.07 10.63 9.60; C85 1.54 13.32 9.61; C86 4.62 13.32 9.60; Al223 4.76 11.26 15.26; C224 3.24 12.16 14.40; H225 3.36 12.28 13.32; H226 2.28 11.67 14.59; H227 3.16 13.18 14.81; C228 4.48 10.01 16.73; H229 5.09 9.11 16.64; H230 4.77 10.48 17.68; H231 3.44 9.69 16.84; C232 6.57 11.90 14.87; H233 6.80 12.70 15.58; H234 7.34 11.14 15.01; H235 6.68 12.33 13.87", "the path's end": "Si14 3.08 8.72 12.75; Si15 6.14 8.75 12.74; C30 4.60 9.68 12.21; Si46 4.61 9.77 10.31; Si50 3.08 12.45 10.23; C82 3.07 10.66 9.64; C85 1.54 13.33 9.60; C86 4.62 13.33 9.58; Al223 4.64 11.10 13.64; C224 3.16 12.69 12.10; H225 4.21 12.82 12.39; H226 2.67 11.91 12.67; H227 2.68 13.62 12.41; C228 3.26 11.16 15.04; H229 3.58 10.55 15.89; H230 3.20 12.19 15.40; H231 2.25 10.84 14.80; C232 6.21 12.08 14.26; H233 5.88 13.06 14.64; H234 6.60 11.54 15.14; H235 7.05 12.28 13.60"}, "notes_on_the_results": {"doubts": ["Another proposed path, which might be lower, came to nothing in DFT. The path has a hump, at which no saddle was found.", "One of the potential's lowest adsorbed complexes reacted as DFT relaxed it, by this step or another, so there may be a way with no barrier, or a deeper well before the saddle."]}, "run_times": ["relaxations with the learned potential PET-MAD and D3(BJ) (222 atoms): 46 s on 8 vCPUs (AMD EPYC).", "r²SCAN+rVV10 relaxation in our DFT code, with the learned potential PET-MAD choosing the steps, 5 runs (222 to 235 atoms): 60 to 636 s each on 16 vCPUs (AMD EPYC).", "r²SCAN+rVV10 single point in our DFT code, with a search for lower electronic states, 7 runs (222 to 235 atoms): 210 to 484 s each on 16 vCPUs (AMD EPYC, Intel Xeon).", "search for the step's paths with the learned potential PET-MAD and D3(BJ) (235 atoms): 6,692 s on 16 vCPUs (AMD EPYC).", "r²SCAN+rVV10 relaxation of a molecule in our DFT code, with the learned potential PET-MAD choosing the steps (13 atoms): 23 s on 8 vCPUs (AMD EPYC).", "r²SCAN+rVV10 single point of a molecule in our DFT code, with a search for lower electronic states (13 atoms): 24 s on 8 vCPUs (AMD EPYC).", "r²SCAN+rVV10 search for saddles and their ends in our DFT code, with the learned potential PET-MAD choosing the steps (235 atoms): 29,729 s on 16 vCPUs (AMD EPYC).", "rev-vdW-DF2 single point of a molecule in our DFT code, with a search for lower electronic states (13 atoms): 16 s on 8 vCPUs (AMD EPYC).", "RPBE single point of a molecule in our DFT code, with a search for lower electronic states (13 atoms): 10 s on 8 vCPUs (AMD EPYC).", "HSE06-D3(BJ) single point of a molecule in our DFT code, with a search for lower electronic states (13 atoms): 24 s on 8 vCPUs (AMD EPYC).", "rev-vdW-DF2 single point in our DFT code, with a search for lower electronic states (222 atoms): 262 s on 16 vCPUs (AMD EPYC).", "RPBE single point in our DFT code, with a search for lower electronic states (222 atoms): 143 s on 16 vCPUs (AMD EPYC).", "HSE06-D3(BJ) single point in our DFT code, with a search for lower electronic states (222 atoms): 24 s on one H200.", "rev-vdW-DF2 single points on 2 structures in our DFT code, with a search for lower electronic states (235 atoms): 422 s on 16 vCPUs (AMD EPYC).", "RPBE single points on 2 structures in our DFT code, with a search for lower electronic states (235 atoms): 328 s on 16 vCPUs (AMD EPYC).", "HSE06-D3(BJ) single points on 2 structures in our DFT code, with a search for lower electronic states (235 atoms): 65 s on one H200.", "r²SCAN+rVV10 force constants by finite differences in our DFT code, 3 runs (222 to 235 atoms): 2,240 to 6,147 s each on 16 vCPUs (AMD EPYC).", "r²SCAN+rVV10 force constants by finite differences in our DFT code (13 atoms): 178 s on 8 vCPUs (AMD EPYC)."]}